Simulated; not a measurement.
{"formula": "La4O4Te3", "space_group": "Amm2", "property": "effective masses", "method": {"name": "r²SCAN without spin–orbit coupling or phonons, as the bare bands' conductivity masses, averaged over each edge's carriers at 300 K", "program": "The DFT code and BoltzTraP2 26.3.1", "known_error": "In our tests against HSE06 with spin–orbit coupling, r²SCAN's mean masses were 8% off for the electrons of 12 semiconductors and 13% off for the holes of nine, which were mostly too light."}, "notes": ["A carrier's mass is the harmonic mean over directions.", "The distance to the next band is the least at one k-point, among the states within 0.1 eV of the edge.", "Coordinates of k are in the reciprocal axes of the conventional cell.", "The remaining notes are on the crystal's structure and ground state.", "The gap in r²SCAN is typically 20 to 30% too narrow, by our tests."], "values": {"electron_mass_mₑ": 0.29, "electron_masses_by_direction_mₑ": {"along a": 0.1, "along b": 2.2, "along c": 5.1}, "electron_density_of_states_mass_mₑ": 0.84, "effective_density_of_conduction_states_at_300_K_per_cm3": 1.9e+19, "conduction_bottom_at": "zone-boundary point k = (0.5, 0, 0)", "distance_to_the_next_conduction_band_eV": 0.78, "hole_mass_mₑ": 0.32, "hole_masses_by_direction_mₑ": {"along a": 0.11, "along b": 6.4, "along c": 39}, "hole_density_of_states_mass_mₑ": 3.6, "effective_density_of_valence_states_at_300_K_per_cm3": 1.7e+20, "valence_top_at": "near k = (0.5, 0.4, 1)", "distance_to_the_next_valence_band_eV": 0.0}, "structure": {"cell": {"a": 8.969, "b": 4.198, "c": 13.745}, "sites": [["La", "2a", 0, 0, 0], ["La", "2b", 0.5, 0, 0.0188], ["La", "4c", 0.2382, 0, 0.6682], ["O", "2a", 0, 0, 0.5766], ["O", "2b", 0.5, 0, 0.607], ["O", "4c", 0.2442, 0, 0.083], ["Te", "2a", 0, 0, 0.2975], ["Te", "4c", 0.3407, 0, 0.3543]], "relaxed_in": "r²SCAN", "starting_structure": "a calculated one from the Alexandria database"}, "ground_state": {"method": "r²SCAN", "program": "dft", "energy_above_hull_meV_per_atom": 53, "magnetic_order": "none"}, "run_times": {"this_property": ["r²SCAN single point with band energies, 2 runs (11 atoms, 40 k-points): 18 s (bands at 1 k-point) and 27 s (bands at 52 k-points) on 4 vCPUs (AMD EPYC).", "r²SCAN single point with band energies, 5 runs (11 atoms, 40 k-points): from 22 s (bands at 248 k-points) to 35 s (bands at 320 k-points) on 16 vCPUs (AMD EPYC), summing to 2.3 min.", "BoltzTraP2, band interpolation and Boltzmann transport (11 atoms, 3 bands, 708 irreducible k-points): 46 s on 4 vCPUs (AMD EPYC).", "Together these used 43 vCPU-minutes."]}}